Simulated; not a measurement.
{"formula": "Zn2SiO4", "space_group": "I-42d", "property": "vacancy", "of": {"defect": "Zn vacancy", "charge": 0}, "method": {"name": "r²SCAN supercell, relaxed in a fixed cell", "program": "dft", "known_error": "In 25 pure metals the vacancy's energy was 0.3 eV from the measured one on average and up to 1.1 eV off, and five vacancies other than O's in compounds with a gap were 0.2 to 1.1 eV too low; no alloy or metallic compound was checked, and of magnetic compounds only two oxides, whose O vacancies were 0.3 and 0.9 eV too high."}, "notes": ["It is in a supercell of 112 atoms that repeats every 11.8 Å.", "In the compound the chemical potential of Zn is at most its element's, and wherever it is lower, the vacancy costs less by as much.", "Only the neutral defect was calculated, though in a crystal with a gap a charged one may cost less.", "The remaining notes are on the crystal's structure and ground state.", "The measured crystal that matches it was made under high pressure, and may be only metastable at normal pressure.", "A real form can lie above another if it is made at high pressure or temperature. DFT can also misrank two forms, as r²SCAN puts rutile above anatase, and hcp Co above bcc.", "The gap in r²SCAN is typically 20 to 30% too narrow, by our tests."], "caution": "Some of these results are doubtful; see the notes after them.", "values": {"formation_energy_with_its_atom_put_in_its_element_eV": 7.22, "the_same_with_no_atom_moved_eV": 7.53, "element_as": "hcp Zn (space group P6_3/mmc)", "change_of_net_moment_muB": 2.0}, "structure": {"cell": {"a": 7.013, "c": 6.441}, "sites": [["Zn", "8d", 0.3438, 0.25, 0.125], ["Si", "4a", 0, 0, 0], ["O", "16e", 0.0151, 0.693, 0.3921]], "relaxed_in": "r²SCAN", "starting_structure": "a measured one from the Crystallography Open Database"}, "ground_state": {"method": "r²SCAN", "program": "dft", "energy_above_hull_meV_per_atom": 16, "magnetic_order": "none"}, "notes_on_the_results": {"notes": ["Relaxing moves the nearest atoms: 4 O by 0.12 Å outwards.", "The crystal's gap in r²SCAN is 3.40 eV, and the vacancy leaves 2.0 empty states about 0.3 eV above the valence band. Its filled levels lie up to about 0.1 eV above the valence band.", "Many real oxides, nitrides and halides trap a hole on one or two anions beside a cation's vacancy, and a functional without exact exchange tends to spread it. So such a vacancy's empty levels may lie much deeper in the gap, and nothing here shows that it is a shallow acceptor.", "A learned potential (PET-OMat) gave DFT its first guess, and found no other low minimum by pushing the atoms around this vacancy. Four further starting structures for DFT had a new bond between two of the vacancy's anions. Those gave no clearly lower form. Also relaxed: the same site from a starting structure with bonded anions, 0.78 eV higher (its largest move is O's 1.22 Å, its shortest new contact is O–O at 1.50 Å and its highest filled level lies about 0.5 eV above the valence band); the same site from a starting structure with bonded anions, 1.39 eV higher (its largest move is O's 0.94 Å, its shortest new contact is O–O at 1.50 Å and its highest filled level lies about 0.5 eV above the valence band).", "The remaining notes are on the crystal's structure and ground state.", "The crystal lies 16 meV per atom above another structure of this formula, a measured one (COD 9007627) in space group R-3."]}, "run_times": {"this_property": ["The learned potential PET-OMat, relaxations of a supercell with a vacancy (111 atoms, 1 defect position): 2.6 min on 16 vCPUs (AMD EPYC).", "r²SCAN relaxation in a fixed cell, 9 runs (4 k-points): from 29 s (111 atoms, 5 steps) to 89 s (111 atoms, spin-polarised, 6 steps) on 16 vCPUs (AMD EPYC), summing to 9.1 min.", "r²SCAN single point, 18 runs (111 atoms, spin-polarised): from 37 s (4 k-points) to 3.1 min (3×3×3 k-mesh) on 16 vCPUs (AMD EPYC), summing to 18 min.", "r²SCAN single point, 2 runs (14 atoms): 7 s (32 k-points) and 15 s (6×6×6 k-mesh) on 4 vCPUs (AMD EPYC).", "Together these used 8.0 vCPU-hours.", "Its runs, timed or not, include those on the perfect crystal, but not any shared ones behind its element's energy."]}}